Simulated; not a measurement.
{"formula": "C6H16N2O6P2Pb", "space_group": "C2/c", "property": "orbital make-up of the electronic states", "method": {"name": "r²SCAN+rVV10, with Löwdin's projections of the states", "program": "our DFT code", "known_error": "In our tests on 61 crystals, our DFT code and VASP agreed within 0.05 eV on a centre and 1 point on a share nine times in ten, but another choice of orbitals often changes a share by 10 to 60% of itself, and typically moves a centre by 0.1 eV, or by 0.3 for an early metal's d and 0.7 for a metal's p."}, "notes": ["Our DFT code projects the states on free atoms' orbitals, made orthogonal by Löwdin's method, and our own script averages over energy, so counts and shares are approximate.", "A shell's centre is the mean energy of the middle 80% of its filled states, over all its element's atoms, and its marks are the means around their 10% and 90% points. Its count includes its share of the bonds, so a formally empty shell has one too.", "What a shell has below the lowest energy that is counted, as in the 2s bands of N, O and F, is left out, so its count can be short.", "Energies are from the valence-band top, and states are counted down to −12 eV, or −17 for Pb 6s. A shell may have gaps between its marks, so its centre is a mean and needn't be a level. Weight in a distant band can pull a mark far out, and the centre too.", "The shares of the highest filled and the lowest empty state are means over any states that are degenerate with them. Those within 0.3 eV can differ, since a flatter band nearby can outweigh that state.", "The rest of the states lies in shells that aren't named, such as most elements' outer s, or in no orbital, as between the atoms.", "These states are calculated without spin–orbit coupling, which would split Pb 6p.", "The remaining notes are on the crystal's structure and ground state.", "The gap in r²SCAN+rVV10 is typically 20 to 30% too narrow, by our tests.", "With spin–orbit coupling a gap in r²SCAN+rVV10 is usually too narrow, so it needn't be nearer the real one than the gap without."], "values": {"filled_shells": {"N 2p": {"electrons_per_atom": 3.2, "centre_eV": -4.35, "lower_mark_eV": -7.9, "upper_mark_eV": -0.8}, "H 1s": {"electrons_per_atom": 0.6, "centre_eV": -5.47, "lower_mark_eV": -9.6, "upper_mark_eV": -2.4}, "Pb 6s": {"electrons_per_atom": 1.9, "centre_eV": -5.48, "lower_mark_eV": -8.3, "upper_mark_eV": -0.5}, "Pb 6p": {"electrons_per_atom": 1.0, "centre_eV": -2.93, "lower_mark_eV": -6.9, "upper_mark_eV": -0.5}, "C 2p": {"electrons_per_atom": 3.1, "centre_eV": -5.23, "lower_mark_eV": -8.3, "upper_mark_eV": -2.6}, "P 3p": {"electrons_per_atom": 1.3, "centre_eV": -5.75, "lower_mark_eV": -8.7, "upper_mark_eV": -3.3}, "O 2p": {"electrons_per_atom": 5.0, "centre_eV": -3.49, "lower_mark_eV": -7.6, "upper_mark_eV": -1.5}}, "shares_within_0.3_eV_of_the_valence_band_top_percent": {"O 2p": 30, "N 2p": 21, "Pb 6s": 19, "Pb 6p": 9, "C 2p": 8, "H 1s": 8, "the rest": 6}, "shares_within_0.3_eV_of_the_conduction_band_bottom_percent": {"Pb 6p": 70, "N 2p": 4, "H 1s": 4, "O 2p": 3, "C 2p": 2, "P 3p": 2, "the rest": 15}, "shares_of_the_highest_filled_state_percent": {"O 2p": 31, "N 2p": 20, "Pb 6s": 19, "Pb 6p": 9, "C 2p": 8, "H 1s": 8, "the rest": 5}, "shares_of_the_lowest_empty_state_percent": {"Pb 6p": 68, "H 1s": 5, "N 2p": 4, "O 2p": 3, "P 3p": 2, "C 2p": 2, "the rest": 16}}, "structure": {"cell": {"a": 17.148, "b": 8.774, "c": 8.237, "beta": 105.54}, "sites": [["N", "8f", 0.0888, 0.2428, 0.3476], ["H", "8f", 0.0505, 0.1191, 0.1228], ["H", "8f", 0.0479, 0.2036, 0.5646], ["H", "8f", 0.0722, 0.0056, 0.3055], ["H", "8f", 0.1386, 0.3091, 0.5992], ["H", "8f", 0.1398, 0.1085, 0.5649], ["H", "8f", 0.1934, 0.1523, 0.945], ["H", "8f", 0.204, 0.1628, 0.3305], ["H", "8f", 0.1998, 0.3559, 0.3927], ["Pb", "4e", 0, 0.4834, 0.25], ["C", "8f", 0.0443, 0.113, 0.2509], ["C", "8f", 0.1048, 0.2138, 0.5299], ["C", "8f", 0.1671, 0.2672, 0.3078], ["P", "8f", 0.1585, 0.3372, 0.0955], ["O", "8f", 0.0822, 0.4339, 0.0505], ["O", "8f", 0.1425, 0.1985, 0.9694], ["O", "8f", 0.236, 0.4183, 0.0962]], "relaxed_in": "r²SCAN+rVV10", "starting_structure": "a measured one from the Crystallography Open Database"}, "ground_state": {"method": "r²SCAN+rVV10", "program": "our DFT code", "energy_above_hull_meV_per_atom": 126, "magnetic_order": "none"}, "run_times": {"this_property": ["Our DFT code, r²SCAN+rVV10 single point with density of states (66 atoms, 4×4×4 k-mesh, 7×7×7 k-mesh for the density of states): 2.2 min on 16 vCPUs (AMD EPYC)."]}}